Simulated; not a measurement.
{"formula": "BaPt2GeSb", "space_group": "P2_1/m", "property": "plasma frequency and Fermi velocity", "method": {"name": "r²SCAN", "program": "The DFT code and BoltzTraP2 26.3.1", "known_error": "In our tests on 28 metals, its plasma frequencies missed the measured ones by 13% in the median and were mostly too high, most of all in the magnets Fe and FeSn, at 1.7 and 2.6 times the measured."}, "notes": ["BoltzTraP2 interpolated the bands from 1806 irreducible k-points. The sums over the Fermi surface are at 300 K, without spin–orbit coupling. The plasma frequency is Drude's, unscreened. All electrons are taken to have one mean free path λ, which isn't calculated. Correlations that make electrons heavier are left out."], "structure": {"cell": {"a": 4.671, "b": 4.62, "c": 10.502, "beta": 91.43}, "sites": [["Ba", "2e", 0.2404, 0.25, 0.2605], ["Pt", "2e", 0.257, 0.25, 0.6053], ["Pt", "2e", 0.8036, 0.25, 0.0033], ["Ge", "2e", 0.7525, 0.25, 0.4998], ["Sb", "2e", 0.2888, 0.25, 0.8725]], "relaxed_in": "r²SCAN", "starting_structure": "a calculated one from the Open Quantum Materials Database"}, "values": {"plasma_frequency_eV": 4.31, "rms_fermi_velocity_1e5_m_per_s": 6.06, "resistivity_times_mean_free_path_1e-16_ohm_m2": 16.9, "lowest_plasma_frequency_eV": 2.91, "highest_plasma_frequency_eV": 4.89, "resistivity_times_mean_free_path_along_best_axis_1e-16_ohm_m2": 13.0, "resistivity_times_mean_free_path_along_worst_axis_1e-16_ohm_m2": 39.4}, "ground_state": {"method": "r²SCAN", "program": "dft", "energy_above_hull_meV_per_atom": 13, "magnetic_order": "none"}, "notes_on_the_results": {"notes": ["The plasma frequency is 4.89 eV along b, 4.84 at 2° from a and 2.91 at 2° from the normal to the ab plane, with a root mean square of 4.31. On their own k-mesh, these sums have 0.44 states per eV and atom at the Fermi level.", "The resistivity times λ is 13.0 × 10⁻¹⁶ Ω m² along b, 13.3 at 3° from a and 39.4 at 3° from the normal to the ab plane, with a harmonic mean of 16.9."]}, "run_times": {"this_property": ["r²SCAN single point with band energies, 8 runs (10 atoms, 196 k-points): from 14 s (bands at 261 k-points) to 35 s (bands at 903 k-points) on 16 vCPUs (AMD EPYC), summing to 3.4 min.", "BoltzTraP2, band interpolation and Boltzmann transport, 4 runs (10 atoms, 6 bands): from 4 s (96 irreducible k-points) to 14 s (1,806 irreducible k-points) on 4 vCPUs (AMD EPYC), summing to 28 s.", "Together these used 57 vCPU-minutes."]}}